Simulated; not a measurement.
{"formula": "Si", "space_group": "Ia-3", "property": "Seebeck coefficient against doping and temperature", "of": {"carriers": "electrons"}, "method": {"name": "Boltzmann equation at a constant relaxation time, on r²SCAN's bands with spin–orbit coupling", "program": "The DFT code and BoltzTraP2 26.3.1", "known_error": "In our tests on six undoped semimetals at 300 K, it had the wrong sign in four, and missed the measured coefficients by 9 to 177 μV/K. In later tests with the DFT code on ScAs and WSi₂, whose bands overlap by over 1 eV, it had the right signs, and missed their small coefficients by up to 7 μV/K. In our tests on 18 doped crystals with gaps under 1 eV in r²SCAN, it missed 76 measured coefficients by 24 μV/K in the median, and nine in ten by under 100."}, "notes": ["BoltzTraP2 interpolated the bands from 324 k-points that symmetry leaves distinct, and misses further points near the edges by about 1 meV.", "Each mass is that of one parabolic band with as many electrons and the same conductivity or Seebeck coefficient. Those are of the electrons alone, and count the undoped crystal's own among them.", "While one sign of carrier conducts, the coefficient depends on how the relaxation time changes with energy, and not on its length. The second set of values has scattering in proportion to the density of states, which in doped crystals missed measurements by more, nearly always falling short, and sometimes had the wrong sign. Among undoped semimetals it had the measured sign in CoSi, NbP, NbAs, TaAs and ScAs, but on r²SCAN's bands not in Fe₂VAl.", "Doping only moves the Fermi level in the static crystal's bands, which is crude at 10²¹ per cm³. Phonon drag and polarons are left out, and whether the crystal can be so doped or so heated isn't calculated."], "caution": "Some of these results are doubtful; see the notes after them.", "structure": {"cell": {"a": 6.647}, "sites": [["Si", "16c", 0.1007, 0.1007, 0.1007]], "relaxed_in": "r²SCAN", "starting_structure": "a calculated one from the Materials Project"}, "values": {"net_doping_per_cm3": [1e+18, 1e+19, 1e+20, 1e+21], "seebeck_coefficient_microvolt_per_K": {"300 K": [-21, -25, -33, -82], "600 K": [-5, -10, -59, -122], "900 K": [-19, -23, -70, -143]}, "seebeck_coefficient_with_scattering_by_density_of_states_microvolt_per_K": {"300 K": [-53, -58, -62, -14], "600 K": [-21, -24, -34, -15], "900 K": [8, 6, -6, -25]}, "conductivity_over_relaxation_time_1e18_per_ohm_m_s": {"300 K": [7.0, 7.2, 9.1, 49], "600 K": [10, 10, 11, 51], "900 K": [15, 15, 16, 51]}, "undoped_seebeck_coefficient_microvolt_per_K": {"300 K": -21, "600 K": -4, "900 K": -18}, "undoped_seebeck_coefficient_with_scattering_by_density_of_states_microvolt_per_K": {"300 K": -52, "600 K": -21, "900 K": 8}, "undoped_conductivity_over_relaxation_time_1e18_per_ohm_m_s": {"300 K": 7.0, "600 K": 10, "900 K": 15}, "undoped_carriers_of_each_sign_per_cm3": {"300 K": 4.9e+19, "600 K": 8.2e+19, "900 K": 1.3e+20}, "fermi_level_above_the_conduction_band_bottom_eV": {"300 K": [0.01, 0.02, 0.06, 0.3], "600 K": [0.02, 0.02, 0.07, 0.28], "900 K": [0.01, 0.01, 0.05, 0.25]}, "conductivity_mass_in_electron_masses": {"300 K": [0.32, 0.33, 0.39, 0.57], "600 K": [0.41, 0.42, 0.45, 0.56], "900 K": [0.48, 0.48, 0.5, 0.56]}, "seebeck_mass_in_electron_masses": {"300 K": [0.65, 0.63, 0.47, 2.9], "600 K": [0.68, 0.68, 0.74, 2.3], "900 K": [1.1, 1.1, 1.2, 2.0]}, "highest_power_factor_over_relaxation_time_1e10_W_per_m_K2_s": {"300 K": 33, "600 K": 75, "900 K": 100}, "doping_at_that_power_factor_per_cm3": {"300 K": 1e+21, "600 K": 1e+21, "900 K": 1e+21}, "seebeck_coefficient_at_that_power_factor_microvolt_per_K": {"300 K": -82, "600 K": -122, "900 K": -143}, "overlap_of_these_bands_eV": 0.1}, "ground_state": {"method": "r²SCAN", "program": "dft", "energy_above_hull_meV_per_atom": 186, "magnetic_order": "none"}, "notes_on_the_results": {"notes": ["The undoped crystal's own electrons and holes change the coefficient by 10 μV/K or more up to 10²⁰ per cm³ at 300 K, up to 10²⁰ at 600 K and up to 10²⁰ at 900 K, and the second set's often at heavier doping and lower temperature too. Those values hang on the overlap, and on giving electrons and holes the same relaxation time. r²SCAN can close a real gap. HSE06 gives these bands no gap.", "The bands have an overlap of 0.10 eV, against an overlap of 0.09 eV without spin–orbit coupling. A narrow gap or an overlap can change much with the method, and these results with it.", "Within 0.3 eV of their bottom, the conduction bands have minima at a point near k = (0.9, 0.08, 0.01) (one valley), at a point near k = (0.79, 0.2, 0.2) (8 valleys, 0.19 eV higher) and at a point near k = (0.58, 0.37, 0) (12 valleys, 0.28 eV higher). Here k is in the reciprocal axes of the conventional cell. Valleys with a barrier of under 15 meV between them count as one.", "If the real crystal has a gap, even HSE06 may leave it too narrow or closed, since the structure was relaxed without one, which can move the bonds that set it.", "The undoped values hang on the overlap, and the coefficient above all on the assumption that electrons and holes have the same relaxation time. At 900 K the two sets disagree even in its sign, so the bands alone don't settle it.", "The highest power factor is sought among the dopings of 10¹⁷ to 10²¹ per cm³ that give the coefficient the carriers' own sign, and leave the Fermi level within 0.5 eV of the overlap. At 300, 600 and 900 K it is still rising at one of those limits. At 300 K its coefficient is under 100 μV/K in size, so the carriers' own conduction of heat would leave a poor thermoelectric.", "The remaining notes are on the crystal's structure and ground state.", "Another structure of this formula, a measured one (COD 4104917) in space group Fd-3m, lies 186 meV per atom below the crystal.", "The ground state's bands, in r²SCAN, touch or overlap only slightly, and that functional can close a real gap."]}, "run_times": {"this_property": ["r²SCAN+SOC single point with band energies, 4 runs (8 atoms, 7×7×7 k-mesh): from 6 s (bands at 23 k-points) to 11 s (bands at 178 k-points) on 16 vCPUs (AMD EPYC), summing to 33 s.", "BoltzTraP2, band interpolation and Boltzmann transport (8 atoms, 5 bands, 324 irreducible k-points): 12 s on 4 vCPUs (AMD EPYC).", "BoltzTraP2, band interpolation and search for valleys (8 atoms, 5 bands, 324 irreducible k-points): 11 s on 4 vCPUs (AMD EPYC).", "Together these used 10 vCPU-minutes."]}}